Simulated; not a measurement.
{"material": "amorphous SiO₂/largely crystalline HfO₂ with an oxide layer of 75% Nb and 25% Ga", "family": "dipole layers between amorphous silica and largely crystalline hafnia", "design": {"dopant": "Ga", "codopant": "Nb", "share": 75}, "added_cations_1e14_per_cm2": {"Ga": 1.81, "Nb": 5.44}, "method": "Learned potentials made this structure. NEP89 quenched the two films, and PET-MAD relaxed them, and then, with every mass set to 25 u, melted the middle of the stack at 5000 K, held it at 3200 K for 4.5 ps, cooled it to 1400 K in 9 ps and then to 100 K, and relaxed it. r²SCAN at 500 eV (PAW, Γ point, dipole correction) then relaxed it for up to 12 steps, towards 0.12 eV/Å. Atoms tagged 0 stayed where the potentials put them, and those tagged 2 moved as one body. The undoped stacks' and crystalline oxides' values were calculated beforehand in the DFT code, with the same PAW files. A threshold shift is the vacuum step of a blank, which is the same stack with a layer of HfO₂, less this stack's.", "check_against_measurements": "This method missed its check: for six elements, differences between mean shifts were 0.32 V off, where 0.25 was allowed and predicting no change gives 0.44. That supports a large change's direction, and not its size. The other quantities are unchecked. No measured shift was compared for Ga. No measured shift was compared for Nb.", "limits": "There is no silicon channel, gate metal or fixed charge, and the layer was put at the interface by hand. The potentials have no explicit long-range electrostatics. PET-MAD's energies favour large dipoles more than r²SCAN's do, so it probably exaggerates differences between layers. The slab's free faces can set its gap. The melt's height is fixed by an assumed volume for each oxide, which the added thickness mostly repeats.", "note": "This is one small glass. Its step scatters from glass to glass by 0.6 to 1.2 V, depending on the layer, so only the mean of many is a prediction. A state's shares are as the DFT code divides it among the atoms, and another division would give other shares.", "zero_of_the_shifts": "The blank only adds HfO₂ to HfO₂, which should shift nothing, yet its vacuum step lies 0.26 ± 0.05 V from that of the stack with no layer, for an unknown cause. So the zero of these shifts is unsure by about that much, and those from the blank were mostly more negative than the measured ones. This layer's mean shift is negative from the blank and positive from the stack with no layer, so the calculation doesn't show which way it moves a threshold.", "threshold_shift_of_all_cells_V": {"mean": -0.053, "standard_error": 0.064, "cells": 125, "mean_from_the_stack_with_no_layer": 0.201}, "r2SCAN": {"vacuum_step_hafnia_less_silica_eV": -2.099, "slab_gap_eV": 2.892, "highest_filled_state_shares": {"O": 0.94, "Si": 0.0, "Hf": 0.05, "Nb": 0.0, "Ga": 0.0}, "lowest_empty_state_shares": {"O": 0.31, "Si": 0.0, "Hf": 0.06, "Nb": 0.63, "Ga": 0.0}, "threshold_shift_V": 0.54, "largest_force_left_eV_per_angstrom": 0.107, "dopants": {"Ga": {"effective_coordination_number": 3.67, "oxygen_bond_angstrom": 1.836, "share_of_its_oxygens_on_Si": 0.38, "share_of_its_oxygens_on_Hf": 0.5}, "Nb": {"effective_coordination_number": 4.51, "oxygen_bond_angstrom": 1.921, "share_of_its_oxygens_on_Si": 0.14, "share_of_its_oxygens_on_Hf": 0.82}}, "Si_O_Si_bridges": 45, "oxygens_on_one_Si": 6, "O_O_bonds": 0}, "structure_from_the_learned_potentials": {"cell_angstrom": [10.5, 10.5, 30.0], "elements": "O O Si O O O O Si Si O O Si O O O Si O O Si Si Si O O Si O O O Si O O Si Si O O O O O Si Si O O O Si Si O O Si O O Si O O O O O O O O O Si O Si Si O O O O Si Si O O Si O Hf O Hf O Hf Hf O O Hf Hf O O O O Hf O O O O O O O Hf O Hf O Hf O Hf O O Hf O O Hf O O O Hf O Hf O O O O O Hf O O O Hf O O O O Hf Hf O Hf Hf Hf O O O Hf O O O O O Hf O O O Nb O O Nb O Nb Ga O O O O Nb O O Nb Nb O O O O O O Ga", "tags": "01110100010100111001001000001100110001001010111011101010000110101111011111221112112122221122211211111212211122222222111112111212122112122221122211111111111111111111111111", "positions_angstrom": [[2.293, 9.936, 7.365], [6.908, 0.178, 10.79], [3.891, 6.864, 11.192], [1.181, 6.039, 12.45], [10.026, 10.475, 7.57], [9.346, 6.811, 12.401], [7.614, 9.796, 6.261], [3.198, 8.731, 6.77], [0.568, 2.601, 8.838], [10.431, 2.796, 17.452], [9.346, 1.275, 5.473], [3.738, 10.003, 11.282], [1.461, 1.271, 8.846], [9.196, 4.045, 5.604], [2.223, 6.683, 14.835], [6.569, 5.806, 9.894], [6.84, 0.444, 13.627], [6.15, 9.936, 8.417], [1.002, 10.329, 8.264], [7.367, 3.863, 11.887], [3.392, 6.002, 7.647], [3.493, 7.612, 7.923], [8.768, 3.006, 12.164], [0.441, 7.893, 5.97], [5.853, 1.203, 6.455], [0.282, 7.858, 7.612], [1.754, 5.787, 7.713], [6.083, 5.442, 6.912], [7.679, 6.817, 10.481], [4.351, 0.397, 10.086], [0.398, 6.431, 8.422], [9.341, 2.633, 6.394], [7.062, 4.291, 10.323], [2.721, 6.075, 10.376], [2.081, 8.043, 5.698], [0.166, 2.857, 7.296], [4.703, 9.292, 6.289], [2.825, 4.516, 9.871], [6.062, 10.117, 6.8], [10.09, 9.16, 5.389], [3.303, 3.609, 11.104], [6.029, 2.026, 8.916], [2.433, 5.893, 13.45], [9.2, 10.286, 6.165], [0.742, 9.518, 9.64], [1.441, 3.866, 9.367], [0.764, 9.959, 11.198], [9.614, 5.577, 7.826], [10.176, 0.594, 11.649], [2.538, 3.1, 12.471], [9.87, 2.506, 9.912], [6.267, 6.156, 8.355], [2.635, 4.29, 13.584], [4.55, 5.86, 6.445], [2.241, 10.481, 11.588], [10.116, 6.56, 5.458], [7.469, 5.895, 6.139], [5.995, 3.833, 6.916], [8.076, 2.392, 7.373], [5.899, 0.533, 9.589], [3.807, 8.435, 10.869], [9.087, 5.544, 6.25], [10.063, 2.227, 11.504], [3.85, 4.76, 8.616], [0.56, 8.555, 11.94], [0.501, 4.909, 15.656], [5.248, 6.165, 10.741], [0.22, 7.011, 11.613], [6.465, 2.39, 7.398], [6.155, 2.96, 12.495], [0.203, 6.634, 10.013], [7.783, 6.771, 12.119], [4.527, 8.447, 16.896], [8.178, 0.519, 20.412], [4.635, 0.632, 22.602], [8.127, 1.893, 24.18], [8.379, 1.721, 18.673], [1.174, 6.378, 20.537], [9.959, 3.427, 19.392], [6.373, 3.044, 24.609], [1.619, 8.331, 16.844], [9.774, 3.303, 15.62], [9.873, 4.479, 23.078], [3.717, 6.606, 12.769], [4.634, 5.881, 22.596], [9.88, 0.603, 24.555], [1.124, 0.637, 22.597], [4.629, 7.141, 24.178], [6.455, 10.414, 17.048], [4.148, 2.575, 19.886], [9.883, 8.294, 24.608], [8.13, 8.609, 22.794], [4.632, 8.608, 22.789], [6.357, 9.934, 20.884], [9.98, 7.015, 17.24], [4.628, 1.894, 24.181], [2.923, 2.521, 17.382], [2.701, 4.006, 18.873], [9.786, 4.767, 21.012], [1.278, 1.227, 16.868], [4.486, 10.492, 18.664], [1.125, 1.894, 24.179], [2.704, 5.533, 17.41], [1.124, 3.361, 22.788], [1.126, 7.144, 24.174], [2.837, 7.313, 21.197], [1.448, 7.89, 19.214], [10.275, 8.718, 18.426], [6.384, 0.603, 24.552], [4.627, 3.355, 22.786], [2.877, 5.852, 24.54], [9.88, 9.731, 23.081], [8.123, 5.887, 22.597], [2.876, 4.474, 23.075], [8.125, 3.36, 22.79], [1.119, 5.884, 22.594], [8.198, 9.55, 18.842], [2.79, 4.874, 20.808], [8.283, 4.928, 18.915], [4.594, 1.341, 17.038], [9.572, 7.235, 20.063], [2.877, 8.291, 24.606], [2.87, 10.426, 20.956], [4.73, 0.661, 20.538], [1.389, 2.561, 19.663], [6.378, 5.852, 24.554], [4.749, 10.18, 12.559], [6.377, 8.293, 24.611], [4.448, 6.469, 20.559], [6.383, 9.727, 23.083], [8.135, 0.636, 22.599], [1.027, 0.759, 20.508], [6.208, 8.624, 18.337], [6.376, 4.478, 23.08], [8.312, 1.836, 15.744], [9.875, 3.045, 24.608], [2.877, 0.602, 24.548], [8.129, 7.141, 24.182], [2.876, 3.043, 24.606], [0.681, 1.859, 15.166], [9.939, 9.918, 20.854], [1.13, 8.611, 22.784], [9.874, 5.853, 24.55], [2.88, 9.727, 23.081], [6.64, 7.157, 20.184], [4.401, 8.015, 19.25], [0.86, 4.984, 19.01], [8.207, 0.662, 17.113], [6.981, 8.004, 12.746], [1.135, 10.414, 18.653], [5.343, 1.538, 13.439], [3.46, 1.899, 12.989], [5.82, 3.445, 19.516], [6.654, 9.693, 12.307], [4.652, 4.971, 19.1], [8.371, 4.619, 16.073], [5.926, 2.741, 17.81], [0.956, 2.816, 12.128], [8.148, 6.078, 20.492], [9.72, 1.937, 20.73], [7.344, 5.29, 12.678], [1.349, 6.313, 16.472], [3.112, 8.94, 17.861], [5.077, 1.876, 15.209], [9.876, 10.255, 16.906], [2.976, 0.083, 16.624], [6.498, 1.927, 20.526], [7.118, 7.249, 17.41], [6.549, 4.653, 20.942], [8.378, 5.985, 17.175]]}, "structure_after_r2SCAN": {"cell_angstrom": [10.5, 10.5, 30.0], "elements": "O O Si O O O O Si Si O O Si O O O Si O O Si Si Si O O Si O O O Si O O Si Si O O O O O Si Si O O O Si Si O O Si O O Si O O O O O O O O O Si O Si Si O O O O Si Si O O Si O Hf O Hf O Hf Hf O O Hf Hf O O O O Hf O O O O O O O Hf O Hf O Hf O Hf O O Hf O O Hf O O O Hf O Hf O O O O O Hf O O O Hf O O O O Hf Hf O Hf Hf Hf O O O Hf O O O O O Hf O O O Nb O O Nb O Nb Ga O O O O Nb O O Nb Nb O O O O O O Ga", "tags": "01110100010100111001001000001100110001001010111011101010000110101111011111221112112122221122211211111212211122222222111112111212122112122221122211111111111111111111111111", "positions_angstrom": [[2.293, 9.936, 7.365], [6.904, 0.197, 10.805], [3.852, 6.884, 11.226], [1.088, 5.994, 12.476], [10.026, 10.475, 7.57], [9.325, 7.036, 12.375], [7.614, 9.796, 6.261], [3.198, 8.731, 6.77], [0.568, 2.601, 8.838], [10.298, 2.889, 17.731], [9.346, 1.275, 5.473], [3.749, 10.042, 11.306], [1.461, 1.271, 8.846], [9.196, 4.045, 5.604], [2.124, 6.647, 14.893], [6.524, 5.807, 9.912], [6.825, 0.482, 13.684], [6.15, 9.936, 8.417], [1.002, 10.329, 8.264], [7.354, 3.874, 11.935], [3.392, 6.002, 7.647], [3.493, 7.612, 7.923], [8.743, 2.981, 12.14], [0.441, 7.893, 5.97], [5.853, 1.203, 6.455], [0.282, 7.858, 7.612], [1.754, 5.787, 7.713], [6.083, 5.442, 6.912], [7.654, 6.807, 10.476], [4.362, 0.398, 10.087], [0.398, 6.431, 8.422], [9.341, 2.633, 6.394], [6.978, 4.287, 10.38], [2.7, 6.096, 10.38], [2.081, 8.043, 5.698], [0.166, 2.857, 7.296], [4.703, 9.292, 6.289], [2.816, 4.532, 9.878], [6.062, 10.117, 6.8], [10.09, 9.16, 5.389], [3.281, 3.65, 11.137], [6.029, 2.026, 8.916], [2.346, 5.885, 13.482], [9.2, 10.286, 6.165], [0.76, 9.521, 9.643], [1.441, 3.865, 9.371], [0.807, 9.969, 11.198], [9.614, 5.577, 7.826], [10.175, 0.566, 11.654], [2.515, 3.118, 12.491], [9.874, 2.492, 9.914], [6.267, 6.156, 8.355], [2.566, 4.288, 13.629], [4.55, 5.86, 6.445], [2.259, 10.563, 11.58], [10.116, 6.56, 5.458], [7.469, 5.895, 6.139], [5.995, 3.833, 6.916], [8.076, 2.392, 7.373], [5.906, 0.535, 9.588], [3.798, 8.464, 10.932], [9.087, 5.544, 6.25], [10.053, 2.204, 11.507], [3.85, 4.76, 8.616], [0.742, 8.541, 11.933], [0.292, 4.988, 15.779], [5.216, 6.196, 10.771], [0.229, 7.042, 11.608], [6.465, 2.39, 7.398], [6.167, 3.018, 12.669], [0.185, 6.635, 10.015], [7.771, 6.824, 12.108], [4.428, 8.506, 17.145], [8.017, 0.614, 20.681], [4.471, 0.745, 22.876], [7.963, 2.006, 24.455], [8.235, 1.783, 18.932], [1.023, 6.445, 20.792], [9.817, 3.494, 19.672], [6.209, 3.158, 24.884], [1.563, 8.313, 17.031], [9.63, 3.348, 15.904], [9.709, 4.592, 23.352], [3.622, 6.61, 12.798], [4.47, 5.994, 22.87], [9.716, 0.716, 24.829], [0.959, 0.75, 22.871], [4.465, 7.254, 24.452], [6.306, 10.457, 17.312], [4.002, 2.67, 20.17], [9.718, 8.407, 24.882], [7.966, 8.722, 23.068], [4.467, 8.721, 23.063], [6.194, 10.04, 21.158], [9.878, 7.054, 17.454], [4.463, 2.007, 24.455], [2.81, 2.554, 17.638], [2.554, 4.039, 19.105], [9.62, 4.862, 21.288], [1.149, 1.296, 17.179], [4.352, 10.551, 18.93], [0.96, 2.007, 24.453], [2.48, 5.502, 17.557], [0.96, 3.474, 23.062], [0.962, 7.258, 24.448], [2.684, 7.379, 21.45], [1.285, 7.943, 19.449], [10.106, 8.734, 18.661], [6.219, 0.716, 24.826], [4.462, 3.468, 23.06], [2.712, 5.965, 24.814], [9.715, 9.844, 23.355], [7.958, 6.0, 22.871], [2.711, 4.588, 23.349], [7.96, 3.473, 23.064], [0.954, 5.998, 22.868], [8.039, 9.632, 19.125], [2.653, 4.959, 21.06], [8.128, 4.984, 19.187], [4.482, 1.35, 17.226], [9.39, 7.31, 20.294], [2.713, 8.404, 24.88], [2.71, 10.511, 21.232], [4.561, 0.76, 20.795], [1.251, 2.591, 19.918], [6.213, 5.965, 24.828], [4.751, 10.248, 12.59], [6.213, 8.406, 24.885], [4.282, 6.512, 20.821], [6.218, 9.84, 23.357], [7.971, 0.749, 22.873], [0.861, 0.807, 20.772], [6.079, 8.686, 18.636], [6.211, 4.591, 23.354], [8.156, 1.872, 16.01], [9.71, 3.158, 24.882], [2.713, 0.715, 24.822], [7.964, 7.254, 24.456], [2.712, 3.156, 24.88], [0.525, 1.896, 15.478], [9.763, 10.01, 21.167], [0.965, 8.724, 23.058], [9.709, 5.966, 24.824], [2.716, 9.84, 23.355], [6.49, 7.254, 20.467], [4.248, 8.054, 19.5], [0.727, 5.018, 19.318], [8.062, 0.696, 17.375], [6.902, 8.024, 12.723], [0.947, 10.452, 18.92], [5.315, 1.567, 13.559], [3.469, 1.947, 13.035], [5.681, 3.521, 19.74], [6.644, 9.747, 12.34], [4.49, 5.028, 19.324], [8.203, 4.637, 16.384], [5.741, 2.779, 18.046], [0.944, 2.785, 12.147], [7.978, 6.144, 20.757], [9.573, 2.023, 21.013], [7.441, 5.32, 12.694], [1.242, 6.36, 16.547], [2.998, 8.965, 18.098], [4.968, 1.763, 15.362], [9.712, 10.265, 17.164], [2.822, 0.123, 16.899], [6.338, 2.028, 20.781], [7.038, 7.334, 17.723], [6.355, 4.762, 21.204], [8.266, 6.045, 17.43]]}, "run_times": ["melt and quench of 2 cells with the learned potential PET-MAD, 64 runs (170 atoms): 2,083 to 6,668 s each on 4 vCPUs (AMD EPYC, Intel Xeon).", "r²SCAN relaxation, 128 runs (170 atoms): 102 to 1,479 s each on 16 vCPUs (AMD EPYC, Intel Xeon).", "HSE06 single point, 4 runs (170 atoms): 487 to 857 s each on 16 vCPUs (AMD EPYC, Intel Xeon)."]}